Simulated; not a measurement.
{"formula": "HfZr3O8", "space_group": "P-1", "property": "phonon spectrum", "method": {"name": "harmonic phonons by finite displacements in r²SCAN", "program": "The DFT code for the forces and phonopy 4.13 for the interpolation, with our own scripts for the force constants and sums", "known_error": "In our tests of r²SCAN on insulators without moments, the highest optical frequency at Γ, without any longitudinal shift, was typically 1.3% from the measured one (91 crystals) and the entropy at 298 K 1.2% (62), with nine in ten within about 6 and 4%, but one soft polar mode was 30% too low."}, "notes": ["The force constants are from frozen waves at 12 distinct wavevectors, on a superlattice that is at least 10 Å across.", "The LO–TO splitting is from Born charges and ε∞ found by perturbation theory with r²SCAN.", "The optical frequencies at Γ are without the shift of the longitudinal modes.", "The sums over the modes are given whether or not the crystal survives to each temperature, and leave out anharmonicity and thermal expansion.", "An instability between the calculated wavevectors could be missed, as could a weak one to a uniform strain.", "The Debye temperature is that of a Debye spectrum with the same mean frequency, and can lie far from the usual one, which rests on the sound waves.", "The dispersion's lines are in the reciprocal axes of the conventional cell, and run from Γ up to the wave that doubles the primitive cell. A point with * is interpolated, which is least sure for the lowest branches, and can make a real mode imaginary. At ζ = 0 the longitudinal modes have their shift for that direction.", "Wavevectors q are in the reciprocal axes of the conventional cell.", "The values leave out spin–orbit coupling.", "The remaining notes are on the crystal's structure and ground state.", "The gap in r²SCAN is typically 20 to 30% too narrow, by our tests."], "structure": {"cell": {"a": 5.144, "b": 5.322, "c": 10.43, "alpha": 89.94, "beta": 89.92, "gamma": 80.59}, "sites": [["Hf", "2i", 0.2236, 0.2091, 0.2291], ["Zr", "2i", 0.2233, 0.2091, 0.7292], ["Zr", "2i", 0.2245, 0.7098, 0.021], ["Zr", "2i", 0.224, 0.7095, 0.5214], ["O", "2i", 0.0488, 0.9766, 0.8782], ["O", "2i", 0.0497, 0.4786, 0.8709], ["O", "2i", 0.052, 0.9795, 0.3781], ["O", "2i", 0.0527, 0.4774, 0.3706], ["O", "2i", 0.4295, 0.3435, 0.583], ["O", "2i", 0.4305, 0.3447, 0.0842], ["O", "2i", 0.4308, 0.8467, 0.1667], ["O", "2i", 0.4322, 0.8427, 0.6669]], "relaxed_in": "r²SCAN", "starting_structure": "an ordered model of a disordered alloy, made by putting other elements into a structure from the Materials Project or the Crystallography Open Database and relaxing it with the learned potential PET-OMat"}, "values": {"has_imaginary_modes": false, "highest_frequency_cm-1": 804, "optical_frequencies_at_gamma_cm-1": [96, 105, 112, 114, 134, 147, 159, 166, 166, 175, 188, 200, 206, 218, 220, 221, 229, 238, 248, 252, 255, 263, 285, 291, 294, 295, 295, 312, 314, 326, 329, 331, 337, 339, 340, 343, 345, 372, 377, 381, 383, 396, 400, 460, 466, 468, 474, 474, 482, 490, 497, 503, 504, 537, 540, 543, 552, 573, 576, 580, 609, 636, 642, 712, 713, 717, 746, 754, 756], "highest_longitudinal_frequency_at_gamma_cm-1": 804, "frequencies_at_zone_boundary_cm-1": {"q = (0, 0, 1/2)": [55, 56, 69, 69, 110, 118, 125, 132, 147, 148, 157, 173, 174, 185, 189, 190, 204, 204, 219, 241, 246, 248, 268, 271, 278, 284, 288, 296, 300, 301, 312, 313, 322, 327, 333, 336, 336, 342, 351, 355, 374, 374, 382, 383, 412, 415, 465, 466, 470, 476, 478, 482, 507, 507, 532, 532, 537, 539, 553, 553, 585, 585, 595, 598, 686, 687, 716, 719, 748, 750, 754, 757], "q = (0, 1/2, 0)": [90, 92, 114, 115, 119, 132, 141, 147, 153, 165, 171, 172, 190, 197, 204, 213, 224, 227, 229, 231, 241, 246, 253, 259, 262, 269, 279, 284, 285, 298, 302, 308, 330, 330, 357, 360, 367, 372, 373, 380, 401, 403, 431, 436, 436, 444, 452, 454, 459, 464, 478, 479, 481, 483, 488, 491, 550, 552, 552, 554, 568, 568, 623, 623, 649, 653, 691, 693, 733, 736, 740, 743], "q = (1/2, 0, 0)": [94, 103, 105, 118, 119, 124, 125, 139, 141, 148, 150, 160, 170, 194, 197, 207, 221, 225, 238, 240, 249, 255, 256, 259, 261, 263, 286, 286, 294, 301, 306, 309, 312, 332, 335, 336, 338, 347, 355, 356, 376, 401, 401, 413, 414, 439, 445, 448, 456, 478, 479, 490, 510, 514, 517, 536, 542, 544, 550, 552, 560, 560, 561, 610, 632, 660, 711, 714, 724, 726, 767, 799], "q = (1/2, 0, 1/2)": [101, 101, 110, 110, 122, 129, 139, 143, 148, 152, 154, 158, 160, 163, 192, 209, 225, 232, 235, 239, 248, 248, 252, 269, 269, 271, 280, 284, 290, 298, 305, 306, 328, 332, 338, 343, 347, 348, 352, 353, 387, 389, 398, 399, 424, 429, 444, 446, 463, 464, 472, 483, 518, 521, 528, 530, 543, 545, 552, 553, 554, 555, 590, 591, 653, 656, 687, 688, 751, 752, 773, 773], "q = (0, 1/2, 1/2)": [103, 105, 108, 112, 127, 132, 138, 141, 151, 152, 173, 178, 196, 201, 204, 204, 217, 225, 232, 233, 244, 250, 256, 261, 266, 267, 281, 283, 286, 293, 300, 305, 340, 344, 346, 347, 375, 376, 380, 380, 410, 411, 413, 416, 444, 448, 449, 457, 462, 463, 468, 468, 484, 487, 489, 489, 555, 558, 560, 561, 577, 578, 580, 585, 680, 681, 682, 685, 735, 736, 740, 740], "q = (1/2, 1/2, 0)": [105, 107, 113, 122, 127, 136, 137, 143, 146, 150, 162, 168, 171, 179, 192, 212, 218, 222, 234, 235, 240, 247, 249, 254, 269, 291, 296, 298, 305, 314, 322, 326, 329, 330, 368, 372, 378, 379, 383, 387, 392, 399, 442, 446, 451, 453, 458, 460, 465, 466, 470, 476, 502, 504, 509, 510, 510, 513, 535, 535, 537, 540, 586, 589, 641, 641, 698, 698, 720, 721, 773, 775], "q = (1/2, 1/2, 1/2)": [111, 112, 114, 121, 127, 133, 138, 142, 145, 169, 170, 173, 175, 176, 190, 191, 209, 216, 218, 218, 251, 254, 255, 261, 288, 289, 296, 296, 304, 307, 313, 321, 351, 352, 354, 356, 380, 384, 385, 387, 413, 414, 417, 421, 442, 444, 447, 451, 477, 480, 485, 485, 495, 498, 503, 504, 522, 525, 527, 528, 559, 564, 565, 566, 661, 664, 665, 666, 753, 754, 756, 756]}, "dispersion_cm-1": {"(ζ, 0, 0)": {"ζ = 0": [0, 0, 0, 96, 105, 112, 115, 134, 147, 159, 166, 166, 175, 188, 200, 206, 218, 220, 229, 232, 238, 247, 252, 255, 263, 285, 292, 294, 295, 295, 314, 326, 329, 331, 336, 339, 340, 342, 344, 372, 377, 381, 383, 396, 400, 439, 460, 466, 468, 474, 474, 485, 497, 503, 504, 537, 540, 543, 552, 573, 576, 580, 609, 622, 636, 642, 713, 713, 746, 754, 755, 800], "ζ = 1/4": [55, 68, 105, 108, 110, 122, 124, 130, 150, 156, 157, 161, 167, 179, 194, 201, 204, 228, 234, 238, 245, 253, 256, 263, 271, 282, 285, 292, 294, 297, 307, 316, 319, 331, 335, 337, 341, 357, 360, 364, 375, 379, 381, 400, 407, 439, 452, 454, 468, 477, 478, 485, 505, 509, 513, 532, 541, 543, 555, 563, 564, 567, 585, 618, 632, 653, 712, 713, 735, 740, 761, 799], "ζ = 1/2": [94, 103, 105, 118, 119, 124, 125, 139, 141, 148, 150, 160, 170, 194, 197, 207, 221, 225, 238, 240, 249, 255, 256, 259, 261, 263, 286, 286, 294, 301, 306, 309, 312, 332, 335, 336, 338, 347, 355, 356, 376, 401, 401, 413, 414, 439, 445, 448, 456, 478, 479, 490, 510, 514, 517, 536, 542, 544, 550, 552, 560, 560, 561, 610, 632, 660, 711, 714, 724, 726, 767, 799]}, "(0, ζ, 0)": {"ζ = 0": [0, 0, 0, 96, 105, 112, 115, 134, 147, 159, 166, 166, 175, 188, 200, 206, 218, 220, 224, 229, 238, 248, 252, 255, 264, 285, 291, 294, 295, 295, 314, 316, 326, 330, 331, 338, 339, 340, 344, 372, 377, 377, 381, 383, 397, 460, 466, 468, 474, 474, 481, 486, 497, 503, 504, 537, 540, 543, 552, 573, 576, 580, 609, 636, 641, 664, 713, 713, 720, 746, 754, 756], "ζ = 1/4*": [54, 57, 102, 110, 118, 124, 138, 140, 148, 152, 166, 171, 178, 188, 196, 205, 212, 222, 228, 240, 242, 247, 249, 255, 266, 282, 284, 290, 296, 304, 307, 313, 323, 343, 344, 349, 355, 362, 366, 373, 379, 383, 391, 395, 407, 450, 453, 465, 468, 473, 475, 483, 492, 507, 508, 520, 534, 538, 558, 570, 572, 575, 613, 632, 644, 661, 701, 704, 723, 743, 747, 749], "ζ = 1/2": [90, 92, 114, 115, 119, 132, 141, 147, 153, 165, 171, 172, 190, 197, 204, 213, 224, 227, 229, 231, 241, 246, 253, 259, 262, 269, 279, 284, 285, 298, 302, 308, 330, 330, 357, 360, 367, 372, 373, 380, 401, 403, 431, 436, 436, 444, 452, 454, 459, 464, 478, 479, 481, 483, 488, 491, 550, 552, 552, 554, 568, 568, 623, 623, 649, 653, 691, 693, 733, 736, 740, 743]}, "(0, 0, ζ)": {"ζ = 0": [0, 0, 0, 96, 105, 112, 115, 134, 147, 159, 166, 166, 175, 188, 201, 206, 218, 220, 221, 229, 238, 248, 252, 263, 274, 285, 291, 294, 295, 295, 312, 314, 326, 329, 331, 339, 340, 341, 344, 363, 372, 377, 382, 383, 399, 460, 460, 467, 468, 474, 477, 488, 497, 503, 504, 537, 540, 543, 551, 552, 576, 579, 609, 636, 641, 712, 713, 717, 746, 752, 754, 756], "ζ = 1/4*": [28, 35, 61, 80, 97, 114, 124, 141, 144, 155, 161, 171, 176, 184, 197, 200, 206, 210, 223, 231, 241, 249, 266, 268, 275, 281, 289, 296, 298, 300, 307, 318, 323, 329, 332, 337, 338, 343, 346, 360, 372, 376, 381, 385, 401, 438, 462, 465, 472, 475, 481, 484, 502, 506, 513, 537, 539, 545, 549, 553, 574, 586, 606, 610, 665, 703, 716, 719, 747, 751, 754, 756], "ζ = 1/2": [55, 56, 69, 69, 110, 118, 125, 132, 147, 148, 157, 173, 174, 185, 189, 190, 204, 204, 219, 241, 246, 248, 268, 271, 278, 284, 288, 296, 300, 301, 312, 313, 322, 327, 333, 336, 336, 342, 351, 355, 374, 374, 382, 383, 412, 415, 465, 466, 470, 476, 478, 482, 507, 507, 532, 532, 537, 539, 553, 553, 585, 585, 595, 598, 686, 687, 716, 719, 748, 750, 754, 757]}}, "density_of_states": {"bin_width_cm-1": 50, "percent_of_modes": [0, 2, 9, 9, 9, 11, 9, 9, 6, 9, 8, 6, 2, 4, 4, 3, 0]}, "mean_frequency_cm-1": 373, "mean_frequency_by_element_cm-1": {"Hf": 163, "Zr": 235, "O": 451}, "debye_temperature_of_the_mean_frequency_K": 716, "widest_gap_cm-1": 0, "zero_point_energy_meV_per_atom": 69.4, "vibrational_free_energy_meV_per_atom": {"50 K": 69, "100 K": 68, "200 K": 61, "298 K": 47, "600 K": -33, "1000 K": -194}, "vibrational_entropy_J_per_K_mol_atoms": {"50 K": 0.7, "100 K": 3.5, "200 K": 10.7, "298 K": 17.4, "600 K": 32.3, "1000 K": 44.4}, "isochoric_heat_capacity_J_per_K_mol_atoms": {"50 K": 1.9, "100 K": 6.7, "200 K": 14.5, "298 K": 18.8, "600 K": 23.0, "1000 K": 24.2}, "isochoric_specific_heat_at_298_K_J_per_g_K": 0.388, "mean_on_site_force_constant_N_per_m": {"Hf": 366, "Zr": 361, "O": 217}, "rms_displacement_along_one_axis_at_298_K_Å": {"Hf": 0.053, "Zr": 0.054, "O": 0.072}, "rms_displacement_along_one_axis_at_0_K_Å": {"Hf": 0.027, "Zr": 0.031, "O": 0.053}, "rms_displacement_by_axis_at_298_K_Å": {"Hf": {"a": 0.054, "b": 0.053, "c": 0.052}, "Zr": {"a": 0.055, "b": 0.054, "c": 0.053}, "O": {"a": 0.071, "b": 0.073, "c": 0.074}}}, "ground_state": {"method": "r²SCAN", "program": "dft", "energy_above_hull_meV_per_atom": 0, "magnetic_order": "none"}, "notes_on_the_results": {"notes": ["The zone's boundary is listed only where a wave doubles the cell. The softest mode there has 44% of its kinetic energy on Zr, 37% on Hf and 20% on O, and moves the atoms mostly along b.", "The spectrum has no gap wider than 6 cm⁻¹."]}, "run_times": {"this_property": ["r²SCAN single point, 478 runs: from 10 s (24 atoms, 48 k-points) to 76 s (96 atoms, 12 k-points) on 16 vCPUs (AMD EPYC), summing to 4.9 h.", "r²SCAN DFPT permittivity and Born charges with their ground state (24 atoms, 40 k-points, further k-points of its own for the field's response): 32 s on 16 vCPUs (AMD EPYC).", "phonopy, phonon spectrum and thermal properties from given force constants (24 atoms): 14 s on 4 vCPUs (AMD EPYC).", "phonopy, phonon density of states from given force constants (24 atoms): 6 s on 4 vCPUs (AMD EPYC).", "phonopy, phonon dispersion from given force constants (24 atoms): 2 s on 4 vCPUs (AMD EPYC).", "Together these used 79 vCPU-hours."]}}